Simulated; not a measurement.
{"formula": "Hg(HF2)2", "space_group": "Fddd", "property": "relaxed structure and formation energy", "method": {"name": "r²SCAN", "program": "our DFT code", "known_error": "On oxides and halides in our tests, it missed measured formation enthalpies by 0.07 eV per atom and volumes by 1% on average. Its competing phases and elements may have used any of our builds. Put on one zero, their energies agreed within 0.13 meV per atom in nine of ten, but about one magnetic run in fifty ended in another state."}, "notes": ["A learned potential took the relaxation's first steps, and DFT finished it. No distortion of lower symmetry was looked for, except any that an order of spins or orbitals brings, so the crystal may be unstable against one.", "The values with spin–orbit coupling rest on a further run, with no atom moved. All the others leave it out. In our tests on six compounds, our DFT code and VASP differed by 0.01 eV per atom on average in the coupling's effect on the formation energy.", "The hull is built from a list of measured and predicted phases of these elements, in the same method. Most of those were relaxed by a learned potential and then loosely by DFT, which in a few left the potential's cell as it was.", "The formation energy leaves out zero-point energy, which matters with so much hydrogen.", "The formation energy is relative to solid Hg, H₂ molecules and F₂ molecules.", "The gap of a halide in r²SCAN is typically 25 to 35% too narrow, by our tests.", "With spin–orbit coupling a gap in r²SCAN is usually too narrow, so it needn't be nearer the real one than the gap without."], "caution": "Some of these results are doubtful; see the notes after them.", "values": {"formation_energy_eV_per_atom": -1.634, "energy_above_hull_meV_per_atom": 0, "cohesive_energy_eV_per_atom": 2.87, "band_gap_eV": 3.31, "gap_is_direct": false, "least_direct_gap_eV": 3.43, "density_g_per_cm3": 6.05, "volume_Å3_per_atom": 10.92, "magnetic_order": "none", "formation_energy_with_spin_orbit_eV_per_atom": -1.624, "band_gap_with_spin_orbit_eV": 3.04, "least_direct_gap_with_spin_orbit_eV": 3.12, "dimensions_of_bonding": 3, "is_polar": false, "nearest_neighbours_Å": {"H–F": 1.14, "Hg–F": 2.38}, "neighbours": {"Hg": "8 F (4 at 2.38 and 4 at 2.40 Å) [HgF₈ square antiprism]", "H": "2 F at 1.14 Å (177° apart)", "F": "1 H at 1.14 Å and 2 Hg at 2.38 and 2.40 Å (Hg–F–Hg 112°)"}, "shortest_distances_of_other_pairs_Å": {"Hg–Hg": 3.96}, "lowest_mixture_of_other_formulas": [{"formula": "HF", "space_group": "Cmc2_1", "share_of_atoms": 0.571, "formation_energy_eV_per_atom": -1.647, "structure_is_from": "our own calculations"}, {"formula": "HgF2", "space_group": "Fm-3m", "share_of_atoms": 0.429, "formation_energy_eV_per_atom": -1.614, "structure_is_from": "the Materials Project"}], "energy_above_that_mixture_meV_per_atom": -2}, "structure": {"origin_choice": 2, "cell": {"a": 5.579, "b": 10.322, "c": 10.62}, "sites": [["Hg", "8a", 0.125, 0.125, 0.125], ["H", "16g", 0.125, 0.125, 0.5042], ["F", "32h", 0.0319, 0.3048, 0.9929]], "relaxed_in": "r²SCAN", "before_relaxation": {"source": "a calculated one, made by putting other elements into a structure from the Materials Project or the Crystallography Open Database and relaxing it with the learned potential PET-OMat", "space_group": "Fddd", "origin_choice": 2, "cell": {"a": 5.708, "b": 10.416, "c": 10.978}, "sites": [["Hg", "8a", 0.125, 0.125, 0.125], ["H", "16g", 0.125, 0.125, 0.5015], ["F", "32h", 0.0369, 0.3094, 0.9959]]}}, "notes_on_the_results": {"notes": ["Through its 8 F, Hg shares edges with 4 Hg.", "Learned potentials relaxed some other structures of this formula and put them higher, and DFT didn't calculate them, so one may still be lower. The nearest is in space group C2/m, and is estimated to lie about 15 meV per atom higher.", "The relaxed crystal is itself among the listed phases, one built by analogy with a form of CdH₂F₄.", "No moments survive from a start with parallel spins.", "The band gap is indirect, from the zone-boundary point k = (0, 0, 1) to Γ. The least direct gap lies at Γ. Here k is in the reciprocal axes of the conventional cell."]}, "run_times": {"relaxation_and_ground_state": ["The learned potential PET-MAD, first guess at the structure, which DFT may not use (14 atoms): 17 s on 4 vCPUs (AMD EPYC).", "Our DFT code, r²SCAN single point, 2 runs (14 atoms): 4 s (45 k-points) and 16 s (4×4×4 k-mesh, spin-polarised) on 4 vCPUs.", "Our DFT code, r²SCAN relaxation (14 atoms, 4×4×4 k-mesh, 7 steps): 6 s on 4 vCPUs (AMD EPYC).", "Our DFT code, r²SCAN relaxation (14 atoms, 256 k-points, 2 steps): 5 s on 16 vCPUs (AMD EPYC).", "Our DFT code, r²SCAN single point with band energies, 2 runs (14 atoms, 4×4×4 k-mesh): 5 s (bands at 8 k-points) and 8 s (bands at 77 k-points) on 4 vCPUs (AMD EPYC).", "Our DFT code, r²SCAN+SOC single point with band energies, 2 runs (14 atoms, 45 k-points): 6 s (bands at 11 k-points) and 10 s (with a search for the band edges over many further k-points) on 16 vCPUs (AMD EPYC).", "Together these used 9.3 vCPU-minutes."]}}